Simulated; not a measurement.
{"formula": "Ag2Ga2Sn", "space_group": "C2/m", "property": "optical response and colour of a metal", "method": {"name": "r²SCAN", "program": "dft", "known_error": "In our tests on 21 metals, its reflectance near 633 nm missed the measured one by 4 percentage points in the median, but by 19 to 28 in copper, TiN and AuAl₂, and in an earlier test by 38 in VN."}, "notes": ["The spectrum is that of independent particles, without local fields or spin–orbit coupling. The free electrons' damping isn't calculated, but taken as 0.1 eV. The transitions between bands are smeared by 0.1 eV, and their lifetimes, which would smooth peaks and dips, are left out.", "A reflectance is a flat surface's at normal incidence, and the colour is that of its mirror reflection in daylight. They and ε are means over polarisations. The film is free-standing and has that mean ε, and the sunlight is AM1.5G. The sphere is far smaller than the wavelength, and a value for a range is a mean over photon energy.", "r²SCAN puts the filled d bands of Ag too high, so any transitions from them begin too low, in a true metal by some tenths of an eV.", "The lowest plasmon is taken as the first energy at which ε₁ rises through zero with an ε₂ under 2, or under 5 if that zero is sharp. The strongest peak of energy loss can lie far higher. Over 8 eV ε₁ often grazes zero, so the plasmon can be many eV wide, and another zero could have counted. Its energy hasn't been tested against measurement.", "The remaining notes are on the crystal's structure and ground state.", "r²SCAN puts grey tin, the reference for Sn, about 0.1 eV per atom too far below white tin, the metal (against the real difference in Mehl et al., arXiv:2010.07168). So a metal's formation energy can be about 0.1 eV too high for each Sn atom, as our fit to measured intermetallics also finds, with a wide scatter. That changes its energy above the hull only where elemental Sn is a competing phase."], "values": {"unscreened_plasma_energy_of_free_electrons_eV": 7.36, "least_unscreened_plasma_energy_over_polarisations_eV": 6.31, "polarisation_of_plasmon_and_onset": "in the direction in which the crystal conducts best", "lowest_plasmon_eV": 11.41, "interband_onset_eV": null, "reflectance_percent": {"450 nm": 74, "550 nm": 74, "633 nm": 73, "650 nm": 73}, "permittivity_at_633_nm": {"ε1": -19, "ε2": 33}, "interband_ε2": {"0.5 eV": 57, "0.75 eV": 42, "1 eV": 38, "1.25 eV": 36, "1.5 eV": 38, "2 eV": 31, "3 eV": 13, "5 eV": 3.0}, "plasmonic_quality_−ε1/ε2_at_633_nm": 0.58, "colour_CIELAB": {"L*": 89, "a*": 0, "b*": -1, "C*": 1}, "sunlight_absorbed_by_an_opaque_piece_percent": 25, "daylight_through_a_10_nm_film_percent": 13, "width_of_hyperbolic_range_eV": 0.0, "absorption_of_a_small_sphere_in_water_um2_per_um3": {"400 to 700 nm": 8.1, "700 to 1350 nm": 3.1}, "mean_interband_ε2_from_800_to_2500_nm": 40}, "structure": {"cell": {"a": 8.775, "b": 4.035, "c": 6.565, "beta": 122.96}, "sites": [["Ag", "4i", 0.1806, 0, 0.7556], ["Ga", "4i", 0.4013, 0, 0.5965], ["Sn", "2a", 0, 0, 0]], "relaxed_in": "r²SCAN", "starting_structure": "a calculated one from the Alexandria database"}, "ground_state": {"method": "r²SCAN", "program": "dft", "energy_above_hull_meV_per_atom": 129, "magnetic_order": "none"}, "notes_on_the_results": {"notes": ["The free electrons' plasma energy is 7.36 eV (8.1 nearly perpendicular to the ab plane, 7.6 along b and 6.3 at 3° from a). The plasmon is given for light polarised in the direction in which the crystal conducts best. With the transitions between bands, the lowest plasmon lies at 11.41 eV, where that polarisation's ε₁ rises through zero and ε₂, with the free electrons' part, is 0.93.", "For light polarised in the direction in which the crystal conducts best, the ε₂ of the transitions between bands is already over 1 at 0.3 eV, the lowest energy that is looked at, so no onset is given. A clear window, in which it stays under 1 just above the plasmon, is looked for only where the plasmon lies under 5 eV.", "At 633 nm, by axis, ε is −30 + 30i nearly perpendicular to the ab plane, −21 + 30i along b and −6.1 + 37i at 4° from a. Depending on the polarisation, the reflectance runs from 66 to 79%, a contrast of 13 points.", "The absorption of a small sphere of it in water has no strong, clear peak between 0.5 and 5 eV, but rises to 156 μm² per μm³ by 5 eV. The sphere's plasmon needs ε₁ near −3.5 and a small ε₂.", "From 1.34 eV to 1.78 eV, ε₁ is negative for one polarisation and positive for another. But to count as hyperbolic it has to be larger in size than ε₂ in both, and no such range is 0.05 eV wide. Within that stretch it comes nearest at 1.56 eV, where ε is −30 + 43i nearly perpendicular to the ab plane and 4.6 + 34i at 8° from a."]}, "run_times": {"this_property": ["r²SCAN single point with independent-particle optics (5 atoms, 672 k-points, 336-point k-mesh for the optics, 69 bands, k·p interpolation between the k-points): 63 s on 4 vCPUs (AMD EPYC)."]}}